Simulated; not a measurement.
{"formula": "Au7Sb3", "space_group": "Immm", "property": "Mössbauer parameters", "of": {"nucleus": "121Sb"}, "method": {"name": "r²SCAN", "program": "dft", "known_error": "In our tests its isomer shifts missed 16 measured ones by 0.5 mm/s on average, and its quadrupole couplings missed 83 measured ones of various elements, three of them Sb's, by 10% in the median."}, "notes": ["The parameters are for atoms at rest. Velocities are for the γ ray of 37.13 keV. The coupling is eQVzz, for the ground level's tabulated quadrupole moment Q of −543 mb (Stone, IAEA, INDC(NDS)-0833, 2021). A site's number counts its element's sites in the structure's order.", "The isomer shift is against InSb, from the density at the nucleus by a straight line that is fitted to the measured shifts of 16 sites. In our tests that line put InSb itself at +0.47 mm/s, and not at zero. How well it ranks similar crystals hasn't been tested.", "Spin–orbit coupling is left out, which can move the gradients at and beside Au and Sb. In our tests it moved some heavy elements' by next to nothing, and Bi's in Bi₂Se₃ by over half."], "caution": "Some of these results are doubtful; see the notes after them.", "values": {"sites": {"Sb1": {"isomer_shift_mm_per_s": -1.97, "quadrupole_coupling_mm_per_s": -2.52, "Vzz_1e21_V_per_m2": 5.75, "asymmetry": 0.38, "Vzz_axis": "along a"}, "Sb2": {"isomer_shift_mm_per_s": -1.96, "quadrupole_coupling_mm_per_s": 3.09, "Vzz_1e21_V_per_m2": -7.04, "asymmetry": 0.78, "Vzz_axis": "along b (towards a neighbouring Au)"}}, "mean_isomer_shift_mm_per_s": -1.96}, "structure": {"cell": {"a": 3.948, "b": 5.559, "c": 19.887}, "sites": [["Au", "2a", 0, 0, 0], ["Au", "4i", 0, 0, 0.4011], ["Au", "4j", 0.5, 0, 0.0988], ["Au", "4j", 0.5, 0, 0.3022], ["Sb", "2d", 0.5, 0, 0.5], ["Sb", "4i", 0, 0, 0.1961]], "relaxed_in": "r²SCAN", "starting_structure": "a calculated one from the Alexandria database"}, "ground_state": {"method": "r²SCAN", "program": "dft", "energy_above_hull_meV_per_atom": 56, "magnetic_order": "none"}, "notes_on_the_results": {"notes": ["At Sb1, a coarser mesh of k-points changes the quadrupole coupling by 0.46 mm/s.", "At Sb2, a coarser mesh of k-points changes the quadrupole coupling by 0.21 mm/s.", "By Löwdin's projections, Sb1's valence shell holds 1.84 s and 3.44 p electrons, of which the p orbital along the axis of Vzz holds 1.08 electrons, and the two across it 1.18 each on average; Sb2's valence shell holds 1.85 s and 3.42 p electrons, of which the p orbital along the axis of Vzz holds 1.17 electrons, and the two across it 1.12 each on average. These counts move charge from anions to cations, so they compare only between sites with like neighbours, and to about 0.03 electron. In our tests an imbalance of under 0.2 electron followed the gradient poorly. In a few test crystals an s electron was worth about −19 mm/s of shift, and a p electron +1.", "The remaining notes are on the crystal's structure and ground state.", "The crystal's relaxation moved far from the starting structure.", "The crystal's relaxation began in space group C2/m with 10 atoms in the primitive cell, and ended within 0.03 Å of the higher symmetry of space group Immm."]}, "run_times": {"this_property": ["r²SCAN single point with electric field gradients, 2 runs (10 atoms): 33 s (960 k-points) and 34 s (1,875 k-points) on 16 vCPUs.", "r²SCAN single point (10 atoms, 405 k-points): 14 s on 16 vCPUs (AMD EPYC).", "Together these used 22 vCPU-minutes."]}}